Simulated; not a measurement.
{"formula": "NiFeCl6", "space_group": "C2/m", "property": "magnetic ground state among collinear orders", "method": {"name": "r²SCAN+U+rVV10 (U = 2.4 eV on Ni and 2.5 eV on Fe)", "program": "dft", "known_error": "On oxides and halides with a U in our tests, it told rightly whether a magnet has a net moment or is an antiferromagnet in 158 of 184, missed measured ordered moments by 0.3 μB on average, and gave an order to 10 of 11 that really have none. Its competing phases and elements may have used any of our builds. Put on one zero, their energies agreed within 0.13 meV per atom in nine of ten, but about one magnetic run in fifty ended in another state."}, "notes": ["The moments are spins alone, and a site's is that within a sphere whose radius is about 0.4 of its atom's shortest bond.", "A label such as Cl1 counts that element's sites, in the structure's order.", "In our tests on five chlorides and bromides, the gap in r²SCAN with a U was up to 1.5 eV too narrow."], "caution": "Some of these results are doubtful; see the notes after them.", "structure": {"cell": {"a": 5.946, "b": 10.876, "c": 5.997, "beta": 111.3}, "sites": [["Ni", "2a", 0, 0, 0], ["Fe", "2d", 0, 0.5, 0.5], ["Cl", "4i", 0.3059, 0, 0.8057], ["Cl", "8j", 0.2265, 0.1487, 0.2746]], "relaxed_in": "r²SCAN+U+rVV10 (U = 2.4 eV on Ni and 2.5 eV on Fe)", "starting_structure": "a calculated one from the Alexandria database"}, "values": {"magnetic_order": "ferrimagnetic", "kind_of_order_is_decided_in_this_method": false, "net_moment_μB_per_formula_unit": 2.0, "magnetisation_T": 0.13, "site_moments_μB": {"Ni": -1.65, "Fe": 4.03, "Cl1": -0.34, "Cl2": 0.05}, "list_of_orders": [{"order": "spins opposed in half of the Fe–Ni pairs at 3.36 Å, half at 5.00 Å, half of the Ni–Ni pairs at 6.20 Å and all of the Fe–Ni pairs at 6.20 Å", "energy_meV_per_magnetic_atom": -17.4}, {"order": "spins opposed in half of the Fe–Ni pairs at 3.36 Å, half at 5.00 Å, half of the Ni–Ni pairs at 6.20 Å and half of the Fe–Ni pairs at 6.20 Å", "energy_meV_per_magnetic_atom": -17.3}, {"order": "the ground state's order (spins opposed in all of the Fe–Ni pairs at 3.36 Å, all at 5.00 Å, none of the Ni–Ni pairs at 6.20 Å and all of the Fe–Ni pairs at 6.20 Å)", "energy_meV_per_magnetic_atom": -15.8}, {"order": "parallel spins", "energy_meV_per_magnetic_atom": 0}]}, "ground_state": {"method": "r²SCAN+U+rVV10", "program": "dft", "energy_above_hull_meV_per_atom": 137}, "notes_on_the_results": {"notes": ["By their coarse meshes of k-points, the list's energies can be several meV off.", "The crystal's relaxation moved far from the starting structure.", "The magnetic order is undecided, since the lowest states are too close to rank with confidence. One of them has opposed spins and no net moment, and the values are for another. Spins are opposed in all of the Fe–Ni pairs at 3.37 Å. The pairs that Cl bridges at over 140° are Fe–Cl–Ni at 4.93 Å (163°), all opposed.", "This is the lowest state found from 18 collinear starts. The list's distances and energies, per Ni or Fe atom, are from rougher runs with fewer k-points, on the structure relaxed from parallel spins. With the two compared states relaxed and with the full k-points, this state lies 19.5 meV per Ni or Fe atom below parallel spins. The order that is lowest in the list ends 0.8 meV per Ni or Fe atom above this one. The gap depends on the order: in r²SCAN+U+rVV10 and on the same k-points, another state, with opposed spins and no net moment, has a gap that is 0.25 eV wider. The list leaves out further states, from −15.0 up.", "The electrons with a U may settle in several states, and this is the lowest that a search found in this cell."]}}